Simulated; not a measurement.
{"formula": "Ba(NH3)2(BH4)2", "space_group": "Pnc2", "property": "Pockels effect", "method": {"name": "r²SCAN perturbation theory for χ⁽²⁾, the Raman tensors and the Born charges, and r²SCAN+rVV10 finite displacements for the vibrations at Γ, in a clamped cell at 0 K and at low optical frequency", "program": "The DFT code, with our own scripts for combining those by Veithen, Gonze and Ghosez's formula", "known_error": "In our tests of χ⁽²⁾, from which the electrons' part follows, on 17 crystals with gaps over 1.5 eV in r²SCAN, a main entry was typically 15% from the one measured with infrared light and at worst 3 times it, in NaNO₂, and small entries were far rougher."}, "notes": ["The electrons' response keeps r²SCAN's own gap, which is about 5.9 eV on its k-mesh, though a mesh can miss the band edges. The electrons' part of r doesn't rest on the vibrations, and is given for its own best directions.", "The groups that contain hydrogen are held in one orientation here. In a real crystal such groups often turn or are disordered, which can average their share of the effect away.", "The remaining notes are on the crystal's structure and ground state.", "The gap in r²SCAN+rVV10 is typically 20 to 30% too narrow, by our tests."], "structure": {"cell": {"a": 6.652, "b": 6.598, "c": 8.256}, "sites": [["Ba", "2a", 0, 0, 0.0142], ["B", "4c", 0.2265, 0.2538, 0.2597], ["N", "4c", 0.3136, 0.6999, 0.0123], ["H", "4c", 0.1187, 0.1458, 0.6699], ["H", "4c", 0.1164, 0.1536, 0.3486], ["H", "4c", 0.2667, 0.5661, 0.964], ["H", "4c", 0.333, 0.1393, 0.1818], ["H", "4c", 0.3293, 0.1305, 0.8404], ["H", "4c", 0.3646, 0.6649, 0.125], ["H", "4c", 0.4387, 0.7596, 0.449]], "relaxed_in": "r²SCAN+rVV10", "starting_structure": "a measured one from the Crystallography Open Database"}, "values": {"largest_r_pm_per_V": null, "largest_n3r_pm_per_V": null, "largest_n3r_over_the_permittivity_along_the_field_pm_per_V": null, "largest_electrons_part_pm_per_V": 0.12, "refractive_indices_for_light_polarised": {"along a": 1.573, "along b": 1.582, "along c": 1.581}}, "ground_state": {"method": "r²SCAN+rVV10", "program": "dft", "energy_above_hull_meV_per_atom": 2, "magnetic_order": "none"}, "notes_on_the_results": {"notes": ["No r is given. A polar vibration, at 13i cm⁻¹, is too near zero to tell whether the crystal would distort, since for such a vibration a real frequency under 60 cm⁻¹ can't be told from an imaginary one. That vibration's kinetic energy is 50% N and 39% H.", "The remaining notes are on the crystal's structure and ground state.", "Its volume ends 9% smaller than in the measured structure from which it began. The calculation leaves out thermal and zero-point expansion."]}, "run_times": {"this_property": ["r²SCAN DFPT Raman tensors and χ⁽²⁾ with their ground state (38 atoms, 18 k-points, 3×3×3 k-mesh for the density and further k-points of its own for the field's response): 50 s on 16 vCPUs (AMD EPYC).", "r²SCAN+rVV10 finite-difference Γ-point phonons with their ground state (38 atoms, 36 k-points): 3.3 min on 16 vCPUs (AMD EPYC).", "r²SCAN DFPT permittivity and Born charges with their ground state (38 atoms, 36 k-points, further k-points of its own for the field's response): 16 s on 16 vCPUs (AMD EPYC).", "Together these used 71 vCPU-minutes."]}}